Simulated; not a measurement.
{"formula": "CsH3", "space_group": "Cmcm", "property": "orbital make-up of the electronic states", "method": {"name": "r²SCAN, with Löwdin's projections of the states", "program": "our DFT code", "known_error": "In our tests on 61 crystals, our DFT code and VASP agreed within 0.05 eV on a centre and 1 point on a share nine times in ten, but another choice of orbitals often changes a share by 10 to 60% of itself, and typically moves a centre by 0.1 eV, or by 0.3 for an early metal's d and 0.7 for a metal's p."}, "notes": ["Our DFT code projects the states on free atoms' orbitals, made orthogonal by Löwdin's method, and our own script averages over energy, so counts and shares are approximate.", "A shell's centre is the mean energy of the middle 80% of its filled states, over all its element's atoms, and its marks are the means around their 10% and 90% points. Its count includes its share of the bonds, so a formally empty shell has one too.", "Energies are from the valence-band top, and states are counted down to −12 eV, or −17 for Cs 5p. A shell may have gaps between its marks, so its centre is a mean and needn't be a level. Weight in a distant band can pull a mark far out, and the centre too.", "The shares of the highest filled and the lowest empty state are means over any states that are degenerate with them. Those within 0.3 eV can differ, since a flatter band nearby can outweigh that state.", "The empty d shell of Cs isn't projected on, so the other atoms' shares take in part of that weight.", "These states are calculated without spin–orbit coupling, which would split Cs 5p.", "The remaining notes are on the crystal's structure and ground state.", "The gap in r²SCAN is typically 20 to 30% too narrow, by our tests."], "caution": "Some of these results are doubtful; see the notes after them.", "structure": {"cell": {"a": 5.11, "b": 10.431, "c": 6.196}, "sites": [["Cs", "4c", 0, 0.1525, 0.25], ["H", "4c", 0, 0.8347, 0.25], ["H", "8g", 0.0739, 0.4411, 0.25]], "relaxed_in": "r²SCAN", "starting_structure": "a calculated one from the Alexandria database"}, "values": {"filled_shells": {"Cs 5p": {"electrons_per_atom": 6.0, "centre_eV": -8.41, "lower_mark_eV": -8.8, "upper_mark_eV": -7.8}, "H 1s": {"electrons_per_atom": 1.2, "centre_eV": -3.98, "lower_mark_eV": -7.9, "upper_mark_eV": -0.2}}, "shares_within_0.3_eV_of_the_valence_band_top_percent": {"H 1s": 86, "the rest": 14}, "shares_within_0.3_eV_of_the_conduction_band_bottom_percent": {"H 1s": 12, "the rest": 88}, "shares_of_the_highest_filled_state_percent": {"H 1s": 86, "the rest": 14}, "shares_of_the_lowest_empty_state_percent": {"H 1s": 11, "the rest": 89}}, "ground_state": {"method": "r²SCAN", "program": "our DFT code", "energy_above_hull_meV_per_atom": 19, "magnetic_order": "none"}, "notes_on_the_results": {"notes": ["The highest energy at which Cs 5p holds most of the states is −8.03 eV, and the next band begins 0.65 eV above that.", "The rest of the states lies in shells that aren't named, such as most elements' outer s, or in no orbital, as between the atoms. At the conduction-band bottom it is so large that the named shells are a poor description. Most metals' empty p shells aren't projected on, so their neighbours' counts and shares take in part of that weight."]}, "run_times": {"this_property": ["Our DFT code, r²SCAN single point with density of states (8 atoms, 144 k-points, 1,296-point k-mesh for the density of states): 11 s on 16 vCPUs (Intel Xeon)."]}}